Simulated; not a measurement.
{"formula": "KGdMnTe3", "space_group": "Cmcm", "property": "relaxed structure and formation energy", "method": {"name": "r²SCAN+rVV10", "program": "dft"}, "notes": ["A learned potential took the relaxation's first steps, and DFT finished it. No distortion of lower symmetry was looked for, except any that an order of spins or orbitals brings, so the crystal may be unstable against one.", "The values with spin–orbit coupling rest on a further run, with no atom moved and the spins started along c. All the others leave it out.", "The hull is built from a list of measured and predicted phases of these elements, in the same method. Most of those were relaxed by a learned potential and then loosely by DFT, which in a few left the potential's cell as it was.", "In our tests the cohesive energies of 22 transition metals missed by 0.4 eV per atom on average, and a compound carries its elements' errors in proportion.", "A label such as Te1 counts that element's sites, in the structure's order.", "Our list of phases has no other structure of this formula, so none was compared.", "Its gap is called direct or indirect in the zone of the magnetic cell, which is twice as large as the crystal's primitive cell and folds its bands.", "Without a U, the gap in r²SCAN+rVV10 of a compound with moments on an open d shell can be several times too narrow.", "With spin–orbit coupling a gap in r²SCAN+rVV10 is usually too narrow, so it needn't be nearer the real one than the gap without.", "r²SCAN+rVV10 can choose the wrong magnetic order, or give one to a crystal that really has none."], "caution": "Some of these results are doubtful; see the notes after them.", "values": {"formation_energy_eV_per_atom": -1.278, "energy_above_hull_meV_per_atom": 4, "cohesive_energy_eV_per_atom": 3.98, "band_gap_eV": 1.71, "gap_is_direct": false, "least_direct_gap_eV": 1.75, "density_g_per_cm3": 5.27, "volume_Å3_per_atom": 33.28, "magnetic_order": "antiferromagnetic", "kind_of_order_is_decided_in_this_method": true, "net_moment_μB_per_formula_unit": 0.0, "formation_energy_with_spin_orbit_eV_per_atom": -1.271, "band_gap_with_spin_orbit_eV": 1.51, "dimensions_of_bonding": 3, "is_polar": false, "nearest_neighbours_Å": {"Mn–Te": 2.69, "Gd–Te": 3.11, "K–Te": 3.53}, "neighbours": {"K": "8 Te (2 at 3.53, 4 at 3.61 and 2 at 4.06 Å) and 2 Mn at 3.97 Å", "Gd": "6 Te (4 at 3.11 and 2 at 3.13 Å) [GdTe₆ octahedron]", "Mn": "4 Te (2 at 2.69 and 2 at 2.75 Å) [MnTe₄ tetrahedron]", "Te1": "2 Mn at 2.75 Å (107° apart), 2 Gd at 3.13 Å and 2 K at 3.53 Å", "Te2": "1 Mn at 2.69 Å, 2 Gd at 3.11 Å and 3 K (2 at 3.61 and 1 at 4.06 Å)"}, "shortest_distances_of_other_pairs_Å": {"Gd–Mn": 3.72}, "lowest_mixture_of_other_formulas": [{"formula": "KGdTe2", "space_group": "R-3m", "share_of_atoms": 0.667, "formation_energy_eV_per_atom": -1.638, "structure_is_from": "the Materials Project"}, {"formula": "MnTe", "space_group": "P4/nmm", "share_of_atoms": 0.333, "formation_energy_eV_per_atom": -0.568, "structure_is_from": "our own calculations"}], "energy_above_that_mixture_meV_per_atom": 4}, "structure": {"cell": {"a": 4.428, "b": 15.373, "c": 11.734}, "sites": [["K", "4c", 0, 0.2502, 0.25], ["Gd", "4a", 0, 0, 0], ["Mn", "4c", 0, 0.5358, 0.25], ["Te", "4c", 0, 0.9292, 0.25], ["Te", "8f", 0, 0.3659, 0.5607]], "relaxed_in": "r²SCAN+rVV10", "before_relaxation": {"source": "a calculated one from the Open Quantum Materials Database", "space_group": "Cmcm", "cell": {"a": 4.456, "b": 15.807, "c": 11.768}, "sites": [["K", "4c", 0, 0.2481, 0.25], ["Gd", "4a", 0, 0, 0], ["Mn", "4c", 0, 0.534, 0.25], ["Te", "4c", 0, 0.929, 0.25], ["Te", "8f", 0, 0.3698, 0.562]]}}, "notes_on_the_results": {"notes": ["Through its 6 Te, Gd shares edges with 2 Gd and 4 Mn, and corners with 2 Gd (Gd–Te–Gd 139°). Through its 4 Te, Mn shares edges with 4 Gd, and corners with 2 Mn (Mn–Te–Mn 107°). That count leaves out K.", "The formation energy is relative to bcc K, ferromagnetic hcp Gd, antiferromagnetic δ-Mn (lower in r²SCAN+rVV10 than its usual form) and trigonal Te.", "The MnTe in the mixture lies 12 meV per atom below its usual form, which is in space group P6_3/mmc (COD 1537607).", "In its magnetic order, a distortion shifts atoms by up to 0.02 Å, which is averaged out in the structure that is given.", "Its band edges weren't searched for again with spin–orbit coupling, so its gap with that may be too wide."], "on_the_method": {"known_error": "On compounds with a large volume per atom in our tests, it missed measured formation enthalpies by 0.06 eV per atom and volumes by 1.7% on average. Its competing phases and elements may have used any of our builds. Put on one zero, their energies agreed within 0.13 meV per atom in nine of ten, but about one magnetic run in fifty ended in another state."}}, "run_times": {"relaxation_and_ground_state": ["The learned potential PET-OMat, first guess at the structure, which DFT may not use (12 atoms): 8 s on 4 vCPUs (AMD EPYC).", "r²SCAN+rVV10 single point (12 atoms, 24 k-points, spin-polarised): 33 s on 4 vCPUs (Intel Xeon).", "r²SCAN+rVV10 single point, 15 runs (spin-polarised): from 10 s (12 atoms, 81 k-points, light settings) to 60 s (24 atoms, 40 k-points, light settings) on 16 vCPUs (Intel Xeon), summing to 6.3 min.", "r²SCAN+rVV10 relaxation, 2 runs (spin-polarised): 43 s (24 atoms, 12 k-points, 5 steps) and 46 s (12 atoms, 81 k-points, 7 steps) on 16 vCPUs (Intel Xeon).", "r²SCAN+rVV10 single point with band energies, 3 runs (24 atoms, spin-polarised): from 28 s (8 k-points, bands at 13 k-points) to 3.5 min (60 k-points, bands at 63 k-points) on 16 vCPUs (Intel Xeon), summing to 5.3 min.", "r²SCAN+rVV10+SOC single point with band energies (24 atoms, 8 k-points, bands at 13 k-points): 2.3 min on 16 vCPUs (Intel Xeon).", "Together these used 4.2 vCPU-hours."]}}